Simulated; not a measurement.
{"formula": "Pt7GaGe2", "space_group": "I4/mmm", "property": "Bader charges", "method": {"name": "r²SCAN, with Bader's analysis of the density", "program": "our DFT code", "known_error": "In our tests on over 100 crystals, our DFT code's and VASP's mean charges of an element differed by 0.01 e in the median, and by about 0.3 e at most, in perchlorates, where our DFT code's match a calculation with all the electrons."}, "notes": ["Sites are numbered by element in the order of the structure's list, and are given only where an element's atoms differ by 0.05 e or more.", "A Bader charge is not an oxidation state: in a salt it's usually smaller, and in an alloy it also counts how the atoms share the space.", "Our own script averages the atoms' charges, and gives any maximum of the density on a bond between two like atoms of a non-metal or metalloid to those atoms.", "Electrons between the atoms, as in an electride, count as an atom's unless the density has a maximum there.", "The values leave out spin–orbit coupling."], "values": {"mean_charges_e": {"Pt": -0.39, "Ga": 1.03, "Ge": 0.85}, "charges_of_unlike_sites_e": {"Pt1": -0.35, "Pt2": -0.4, "Pt3": -0.39}, "mean_basin_volumes_Å3": {"Pt": 18.1, "Ga": 10.5, "Ge": 10.8}}, "structure": {"cell": {"a": 3.995, "c": 19.944}, "sites": [["Pt", "2a", 0, 0, 0], ["Pt", "4d", 0, 0.5, 0.25], ["Pt", "8g", 0, 0.5, 0.0966], ["Ga", "2b", 0, 0, 0.5], ["Ge", "4e", 0, 0, 0.1725]], "relaxed_in": "r²SCAN", "starting_structure": "a calculated one from the Alexandria database"}, "ground_state": {"method": "r²SCAN", "program": "our DFT code", "energy_above_hull_meV_per_atom": 28, "magnetic_order": "none"}, "run_times": {"this_property": ["Our DFT code, r²SCAN single point with Bader charges (10 atoms, 675 k-points): 28 s on 4 vCPUs (AMD EPYC)."]}}